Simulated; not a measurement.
{"formula": "Tl3Y3USe8", "space_group": "R-3m", "property": "orbital make-up of the electronic states", "method": {"name": "r²SCAN+rVV10, with Löwdin's projections of the states", "program": "our DFT code", "known_error": "In our tests on 61 crystals, our DFT code and VASP agreed within 0.05 eV on a centre and 1 point on a share nine times in ten, but another choice of orbitals often changes a share by 10 to 60% of itself, and typically moves a centre by 0.1 eV, or by 0.3 for an early metal's d and 0.7 for a metal's p."}, "notes": ["Our DFT code projects the states on free atoms' orbitals, made orthogonal by Löwdin's method, and our own script averages over energy, so counts and shares are approximate.", "A shell's centre is the mean energy of the middle 80% of its filled states, over all its element's atoms, and its marks are the means around their 10% and 90% points. Its count includes its share of the bonds, so a formally empty shell has one too.", "Energies are from the valence-band top, and states are counted down to −12 eV, or −17 for Tl 6s, Tl 6p, Y 4d, U 6d and Se 4p. A shell may have gaps between its marks, so its centre is a mean and needn't be a level. Weight in a distant band can pull a mark far out, and the centre too.", "In reality the 5f states of U are much changed by spin–orbit coupling and by correlation, which are left out, so their figures are only a rough guide.", "The shares of the highest filled and the lowest empty state are means over any states that are degenerate with them. Those within 0.3 eV can differ, since a flatter band nearby can outweigh that state.", "The rest of the states lies in shells that aren't named, such as most elements' outer s, or in no orbital, as between the atoms. Most metals' empty p shells aren't projected on, so their neighbours' counts and shares take in part of that weight.", "The d shells of Y and U are wide enough to take in part of the neighbours' states, so their weight in the filled states can be too high.", "These states are calculated without spin–orbit coupling, which would split Se 4p and Tl 6p, and could mix or swap the make-up of the band edges.", "The remaining notes are on the crystal's structure and ground state.", "A partly filled 5f shell has several states in r²SCAN, and a calculation can end in one that is up to 0.1 eV per atom above the lowest, with another gap and another ranking of the magnetic orders.", "The ground state's moments on uranium are the spins alone, without the orbital moments that spin–orbit coupling brings. The real moments on uranium, and their order, may be quite different, or they may vanish.", "r²SCAN puts the filled 5f levels of uranium too high and the empty ones too low, so the real gap may be much wider than r²SCAN's. The ground state leaves out spin–orbit coupling, which may narrow or close its gap.", "r²SCAN+rVV10 can choose the wrong magnetic order, or give one to a crystal that really has none."], "caution": "The crystal's structure or ground state is in some doubt; see the notes after the results.", "structure": {"cell": {"a": 8.275, "c": 23.082}, "sites": [["Tl", "9d", 0.5, 0, 0.5], ["Y", "9e", 0.5, 0, 0], ["U", "3a", 0, 0, 0], ["Se", "6c", 0, 0, 0.2648], ["Se", "18h", 0.1659, 0.8341, 0.0682]], "relaxed_in": "r²SCAN+rVV10", "starting_structure": "a calculated one from the Alexandria database"}, "values": {"filled_shells": {"Tl 6s": {"electrons_per_atom": 1.9, "centre_eV": -4.67, "lower_mark_eV": -6.0, "upper_mark_eV": -1.4}, "Tl 6p": {"electrons_per_atom": 0.9, "centre_eV": null, "lower_mark_eV": null, "upper_mark_eV": -2.0}, "Y 4d": {"electrons_per_atom": 1.8, "centre_eV": null, "lower_mark_eV": null, "upper_mark_eV": -1.6}, "U 6d": {"electrons_per_atom": 2.3, "centre_eV": null, "lower_mark_eV": null, "upper_mark_eV": -1.9}, "U 5f": {"electrons_per_atom": 2.9, "centre_eV": -0.63, "lower_mark_eV": -2.1, "upper_mark_eV": -0.1}, "Se 4p": {"electrons_per_atom": 4.6, "centre_eV": -2.43, "lower_mark_eV": -3.9, "upper_mark_eV": -1.3}}, "shares_within_0.3_eV_of_the_valence_band_top_percent": {"U 5f": 84, "Se 4p": 11, "Y 4d": 2, "Tl 6s": 1, "Tl 6p": 1, "the rest": 1}, "shares_within_0.3_eV_of_the_conduction_band_bottom_percent": {"U 5f": 77, "Se 4p": 12, "Y 4d": 7, "Tl 6p": 1, "U 6d": 1, "the rest": 2}, "shares_of_the_highest_filled_state_percent": {"U 5f": 62, "Se 4p": 30, "Tl 6s": 6, "Y 4d": 1, "the rest": 1}, "shares_of_the_lowest_empty_state_percent": {"U 5f": 78, "Y 4d": 11, "Se 4p": 6, "Tl 6p": 2, "U 6d": 1, "the rest": 2}, "other_spins_edge_below_the_valence_band_top_eV": 0.03, "other_spins_edge_above_the_conduction_band_bottom_eV": 0.79, "top_and_bottom_have_opposite_spins": false}, "ground_state": {"method": "r²SCAN+rVV10", "program": "our DFT code", "energy_above_hull_meV_per_atom": null, "magnetic_order": "ferromagnetic", "kind_of_order_is_decided_in_this_method": false}, "notes_on_the_results": {"notes": ["Part of Tl 6p lies far down, among the s bands, which pull its lower mark down to −12.6 eV, and can pull its centre too, which comes out at −4.59 eV, so neither is given as a value.", "Part of Y 4d lies far down, among the s bands, which pull its lower mark down to −11.2 eV, and can pull its centre too, which comes out at −3.35 eV, so neither is given as a value.", "Part of U 6d lies far down, among the s bands, which pull its lower mark down to −12.7 eV, and can pull its centre too, which comes out at −4.19 eV, so neither is given as a value.", "The remaining notes are on the crystal's structure and ground state.", "The magnetic order is undecided, since the lowest states are too close to rank with confidence. The spins lie 8.3 Å or more apart and hardly couple, so they would be paramagnetic at all but the lowest temperatures.", "An order of the f orbitals shifts atoms by up to 0.02 Å, which is averaged out in the structure that is given.", "The f electrons can settle in several states here, and a plain start needn't reach the lowest. So after a first relaxation and search of the magnetic orders, our DFT code searched for it, on coarse settings and with no symmetry imposed. The r²SCAN+rVV10 structure and order were then found again, starting from that search's orbitals, which may have less symmetry than the structure that is given. A lower state may still exist, as in a larger cell. The crystal isn't compared with competing phases, since their orbitals weren't searched in that way. The ground state wasn't run with spin–orbit coupling, since such a run can't be started from chosen orbitals here."]}, "run_times": {"this_property": ["Our DFT code, r²SCAN+rVV10 single point with density of states (30 atoms, 48 k-points, 245-point k-mesh for the density of states, spin-polarised): 34 min on 16 vCPUs (Intel Xeon)."]}}